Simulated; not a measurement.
{"formula": "Ag3Au3Sn2", "space_group": "C2/m", "property": "Mössbauer parameters", "of": {"nucleus": "119Sn"}, "method": {"name": "r²SCAN", "program": "dft", "known_error": "In our tests its isomer shifts missed 27 measured ones by 0.12 mm/s on average, and its splittings were typically a quarter off, and too large for tin(II)."}, "notes": ["The parameters are for atoms at rest. Velocities are for the γ ray of 23.87 keV. The splitting has the sign of eQVzz, for the excited level's tabulated quadrupole moment Q of −132 mb (Stone, IAEA, INDC(NDS)-0833, 2021).", "The isomer shift is against CaSnO₃ or SnO₂, from the density at the nucleus by a straight line that is fitted to the measured shifts of 27 sites. How well it ranks similar crystals hasn't been tested.", "Spin–orbit coupling is left out, which can move the gradients at and beside Au and Sn. In our tests it moved some heavy elements' by next to nothing, and Bi's in Bi₂Se₃ by over half.", "The remaining notes are on the crystal's structure and ground state.", "The crystal's structure is within 0.1 Å of space group Immm."], "values": {"sites": {"Sn": {"isomer_shift_mm_per_s": 2.44, "quadrupole_splitting_mm_per_s": 0.87, "Vzz_1e21_V_per_m2": -10.5, "asymmetry": 0.04, "Vzz_axis": "along its bonds to Ag and Au"}}}, "structure": {"cell": {"a": 12.66, "b": 5.158, "c": 5.162, "beta": 113.91}, "sites": [["Ag", "2a", 0, 0, 0], ["Ag", "4i", 0.1188, 0, 0.617], ["Au", "2d", 0, 0.5, 0.5], ["Au", "4i", 0.3753, 0, 0.8745], ["Sn", "4i", 0.2531, 0, 0.2509]], "relaxed_in": "r²SCAN", "starting_structure": "a calculated one from the Alexandria database"}, "ground_state": {"method": "r²SCAN", "program": "dft", "energy_above_hull_meV_per_atom": 98, "magnetic_order": "none"}, "notes_on_the_results": {"notes": ["By Löwdin's projections, Sn's valence shell holds 1.72 s and 2.82 p electrons, of which the p orbital along the axis of Vzz holds 1.06 electrons, and the two across it 0.88 each on average. These counts move charge from anions to cations, so they compare only between sites with like neighbours, and to about 0.03 electron. In our tests an imbalance of under 0.2 electron followed the gradient poorly. In a few test crystals an s electron was worth about +3.6 mm/s of shift, and a p electron −0.4."]}, "run_times": {"this_property": ["r²SCAN single point with electric field gradients, 2 runs (8 atoms): 14 s (1,200 k-points) and 39 s (2,560 k-points) on 16 vCPUs (AMD EPYC).", "r²SCAN single point (8 atoms, 576 k-points): 43 s on 16 vCPUs (AMD EPYC).", "Together these used 26 vCPU-minutes."]}}